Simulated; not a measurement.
{"fragment": "CCC(CH3)CO", "formula": "C5H3O", "face": "Ru(10-15)", "about": "Part of a network of reactions for the thermal atomic layer deposition of Ru on itself. The slab was cut from the crystal at rev-vdW-DF2's lattice (a = 2.711, c = 4.276 Å), and is 7.2 Å thick, with its lowest 50% of atoms held. It has narrow (0001) terraces, between steps of both close-packed sorts. In rev-vdW-DF2's tests of this slab with Cl, CO and an adatom, a finer k-mesh than the energies' moved an energy of adsorption by up to 0.01 eV (0.6%), a wider cell (where the site was the same) by 0.01 eV (0.6%), and more held layers by 0.13 eV (7.0%), where the percentages are of those energies' mean size.", "method": "Plane-wave PAW DFT. rev-vdW-DF2 made the structures and vibrations, from starts that learned potentials proposed, and r²SCAN+rVV10, optB88-vdW and RPBE are single points on those structures. optB88-vdW is close kin to rev-vdW-DF2, so their agreement shows little, and RPBE has no dispersion, so it binds large fragments too weakly. A star marks what is adsorbed. Each fragment is alone in its cell on a clean face, where a film that grows is crowded and rough. Energies are electronic, with no zero-point energy unless they say so. The slab is Ru80, with its lowest 40 atoms held, in a cell of 1.35 nm² by 25 Å, with a dipole correction. Its k-mesh is 2×2 shifted for structures and 3×3 for energies, which are extrapolated from a Gaussian smearing of 0.2 eV. Each energy had a search for lower electronic states. rev-vdW-DF2's also tested for a magnet, and the other methods have spin only where it found one. Free molecules and solids were relaxed in rev-vdW-DF2 too, in cells and meshes of their own, and each method has one cutoff for them and the slab. Atoms count as bonded within 1.22 times the sum of their covalent radii plus 0.1 Å, and hollows of different stacking aren't told apart. Wavenumbers are with the slab held still, so by the reduced mass the stretch of a bond to one of its atoms is too low, by up to about half where that atom is much the lighter.", "search": "The learned potential PET-MAD relaxed 112 starts, which were made by docking it at random sites. It then tried 96 changes to the lowest. Another learned potential relaxed 144 more starts. DFT relaxed 5 of the proposed structures.", "known_errors": ["Against 9 binding energies of H, O and small molecules on Ru, Rh and Ir, derived from measurements, the mean absolute error was 0.33 eV (29% of the mean size) in rev-vdW-DF2, 0.49 (43%) in r²SCAN+rVV10, 0.33 (29%) in optB88-vdW and 0.29 (25%) in RPBE. In rev-vdW-DF2, all of them were too strong. RPBE's error is mostly that of NH₃ and two alkanes, which it binds too weakly or not at all. In rev-vdW-DF2, 7 differences between them of over 0.2 eV (0.61 on average) were 25% off, and 100% had the right sign. So rev-vdW-DF2 missed our pass mark (0.2 eV and 25%, with differences under 50% off and 85% right in sign). Trends between faces are barely tested. No measured case had a halogen, a precursor or a large ligand, or was on Mo or a compound.", "A random 75 early fragments were searched again, about three times as hard and from another seed. In rev-vdW-DF2 that found a state over 0.1 eV lower (3% of a mean formation energy) in 6 of them, by at most 0.8 eV. The larger ones among them had had about 50 to 65 starts on PET-MAD, where later ones have 112."], "first_starts_that_became_something_else_on_PET-MAD": {"CH3CCC* + CO*": 2, "[C][C]12[O][C]1[C]2[CH3]*": 1}, "formation_energy_eV": {"reaction": "5 CH4(g) + H2O(g) → CCC(CH3)CO* + 9.5 H2(g)", "rev-vdW-DF2": 4.27, "r²SCAN+rVV10": 4.79, "optB88-vdW": 4.41, "RPBE": 6.33, "range": "2.06 eV, 42% of their mean size (0.52 eV without RPBE)", "signs": "agree"}, "in_rev-vdW-DF2": {"bonded": "C to 4 Ru; C to 2 Ru; C to 1 Ru; C to 3 Ru; O to 1 Ru", "bonds_to_the_slab_Å": {"C1–Ru(s)": [1.96, 2.14, 2.29, 2.51], "C2–Ru(s)": [2.09, 2.26], "C3–Ru(s)": [2.3], "C8–Ru(s)": [2.07, 2.36, 2.4], "O9–Ru(s)": [2.07]}, "own_bonds_Å": {"C1–C2": 1.38, "C2–C3": 1.42, "C3–C4": 1.5, "C4–H5": 1.1, "C4–H6": 1.1, "C4–H7": 1.1, "C3–C8": 1.45, "C8–O9": 1.31}, "bader_charge_e": -1.3, "bader_charges_e": {"C1": -0.5, "C2": -0.27, "C3": -0.03, "C4": 0.04, "H5": 0.03, "H6": 0.02, "H7": 0.03, "C8": 0.42, "O9": -1.03}, "work_function_eV": {"clean": 4.87, "with_it": 4.81}, "d_band_centre_of_the_bonded_atoms_when_clean_eV": -1.45, "largest_move_of_a_slab_atom_Å": 0.15, "wavenumbers_cm-1": "106 125 148 175 213 256 273 325 334 379 423 509 606 644 824 955 1000 1159 1191 1282 1348 1417 1427 1486 2932 3000 3033", "poses_and_their_eV_above_it_on_the_structures_mesh": [["C to 4 Ru; C to 2 Ru; C to 1 Ru; C to 3 Ru; O to 1 Ru", 0.0], ["C to 3 Ru (×2); C to 2 Ru; C to 1 Ru; O to 1 Ru", 0.0], ["C to 3 Ru; C to 2 Ru (×2); C to 1 Ru; O to 1 Ru", 0.24], ["C to 3 Ru; C to 2 Ru (×2); C to 1 Ru; O to 2 Ru", 0.46], ["C to 4 Ru; C to 2 Ru (×2); O to 1 Ru", 0.51]], "structure_Å": "C1 0.00 0.00 0.32; C2 -1.26 0.55 0.43; C3 -2.32 0.58 1.36; C4 -2.30 -0.21 2.64; H5 -3.32 -0.48 2.95; H6 -1.70 -1.13 2.51; H7 -1.84 0.39 3.45; C8 -3.39 1.50 1.04; O9 -4.49 1.51 1.76; Ru(s) -1.03 1.48 -1.43; Ru(s) -0.68 -1.26 -1.48; Ru(s) 1.28 1.67 -0.11; Ru(s) 1.62 -1.01 -0.13; Ru(s) -3.10 -0.16 -0.67; Ru(s) -3.36 2.60 -0.71; Ru(s) -5.45 1.00 0.00"}, "run_times": ["a search for a fragment's poses with the learned potential PET-MAD (89 atoms): 1,253 s on 16 vCPUs (Intel Xeon).", "relaxations with a learned potential, and not DFT (89 atoms): 15 s on one shared H100.", "rev-vdW-DF2 relaxation of a slab, 6 runs (80 to 89 atoms): 45 to 179 s each on 16 vCPUs (AMD EPYC).", "rev-vdW-DF2 single point on a slab, with a search for lower electronic states, 4 runs (80 to 89 atoms): 31 to 619 s each on 16 vCPUs (AMD EPYC, Intel Xeon).", "r²SCAN+rVV10 single point on a slab, with a search for lower electronic states, 2 runs (80 to 89 atoms): 170 to 295 s each on 16 vCPUs (AMD EPYC, Intel Xeon).", "optB88-vdW single point on a slab, with a search for lower electronic states, 2 runs (80 to 89 atoms): 45 to 99 s each on 16 vCPUs (AMD EPYC).", "RPBE single point on a slab, with a search for lower electronic states, 2 runs (80 to 89 atoms): 39 to 54 s each on 16 vCPUs (AMD EPYC).", "rev-vdW-DF2 force constants of an adsorbate by finite differences in the DFT code, 2 runs (89 atoms): 659 to 1,604 s each on 16 vCPUs (AMD EPYC, Intel Xeon)."]}